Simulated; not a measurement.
{"formula": "Rb2NaPuOF5", "space_group": "I4mm", "property": "refractive index and optical absorption", "method": {"name": "r²SCAN by independent particles, moved to HSE06's gap, without excitons, local fields, phonons or spin–orbit coupling", "program": "dft", "known_error": "We have no test on magnets, and in our tests on 54 other crystals with direct gaps over 1.2 eV, it missed the refractive index measured below the gap by 3% on average."}, "notes": ["Spin–orbit coupling, which is left out, splits a partly filled f shell, and may change the gap and this spectrum markedly.", "The onsets share the error of HSE06's gap. We have no test on such magnets, and in our tests on four magnetic dioxides of actinides HSE06 missed the measured gap by 0.3 eV on average.", "Coordinates of k are in the reciprocal axes of the conventional cell.", "The remaining notes are on the crystal's structure and ground state.", "A partly filled 5f shell has several states in r²SCAN, and a calculation can end in one that is up to 0.1 eV per atom above the lowest, with another gap and another ranking of the magnetic orders.", "r²SCAN puts the filled 5f levels of plutonium too high and the empty ones too low, so the real gap may be much wider than r²SCAN's, as it was by 1.5 to 2 eV in our tests of three dioxides.", "With spin–orbit coupling a gap in r²SCAN is usually too narrow, so it needn't be nearer the real one than the gap without.", "r²SCAN can choose the wrong magnetic order, or give one to a crystal that really has none."], "caution": "Some of these results are doubtful; see the notes after them.", "values": {"refractive_index_at_long_wavelengths": 1.52, "electronic_permittivity": 2.31, "refractive_index_at_589_nm": 1.53, "refractive_index_at_589_nm_by_polarisation": {"across c": 1.5, "along c": 1.6}, "birefringence_at_long_wavelengths": 0.103, "birefringence_at_589_nm": 0.112, "abbe_number": 60, "onset_of_direct_absorption_at_1_per_μm_eV": 4.05, "onset_above_band_gap_eV": 0.38, "onset_of_direct_absorption_at_10_per_μm_eV": 6.02, "direct_absorption_at_589_nm_per_μm": 0, "efficiency_of_an_ideal_solar_cell_0.5_μm_thick_by_direct_absorption_percent": 0.2}, "structure": {"cell": {"a": 6.358, "c": 8.819}, "sites": [["Rb", "4b", 0, 0.5, 0], ["Na", "2a", 0, 0, 0.2404], ["Pu", "2a", 0, 0, 0.7583], ["O", "2a", 0, 0, 0.9773], ["F", "2a", 0, 0, 0.5053], ["F", "8c", 0.2509, 0.2509, 0.2473]], "relaxed_in": "r²SCAN", "starting_structure": "a calculated one from the Open Quantum Materials Database"}, "ground_state": {"method": "r²SCAN", "program": "dft", "energy_above_hull_meV_per_atom": 62, "magnetic_order": "ferromagnetic", "kind_of_order_is_decided_in_this_method": false}, "notes_on_the_results": {"notes": ["Every transition is moved up by 2.08 eV, which makes the least direct gap 3.68 eV, as in HSE06. That is also its band gap, to within 0.02 eV.", "The transition across r²SCAN's least direct gap, at a point near k = (0.62, 0, 0), is forbidden or nearly so: its Kane energy 2|p|²/m is under 0.01 eV. No transition at that point up to 3.0 eV higher has a mean Kane energy of 1 eV.", "Direct absorption that is under 1 per μm, but can still matter in a thick piece, begins at the least direct gap of 3.68 eV.", "Some polarisation reaches 1 per μm at 3.69 eV, but from 4.23 to 5.98 eV none does, and only at 6.16 eV do they all. By axis, it is first reached at 4.11 eV across c and 3.69 eV along c. In between, the strongest absorption falls back to 0.00 per μm, at 4.71 eV.", "Up to 11 eV, the mean ε₂, smoothed by 0.1 eV, has 6 peaks, of which the lowest in energy and the most prominent are 0.69 at 6.1 eV, 0.91 at 6.6 eV, 1.1 at 8.4 eV and 1.5 at 9.3 eV.", "The shift exceeds the gap that it corrects, so the strength of the absorption near the edge is uncertain. Where that absorption is strong, the index is uncertain too, even at long wavelengths. In a magnet one shift for all transitions is crude, and those within an ion's own shell, which colour many such crystals, are missing. Its magnetic order, with its orbitals, has less symmetry than the given structure, and so adds to any difference between polarisations. Domains, or warmth, would average that part out. With Pu, spin–orbit coupling could lower the edge by anything from almost nothing to about 1.2 eV, and no value from this spectrum is corrected for that. If p, d or f levels of Pu form a band edge, spin–orbit coupling mixes them, which can brighten a weak or forbidden transition, though not one that parity forbids, and can shrink the spread between polarisations. r²SCAN misplaces the f levels of Pu, so the transitions from or to them are unreliable.", "A weaker band lies below the main absorption, and the onset at 1 per μm may be either's.", "The remaining notes are on the crystal's structure and ground state.", "The ground state's moments on plutonium are the spins alone, without the orbital moments that spin–orbit coupling brings. The real moments on plutonium, and their order, may be quite different, or they may vanish.", "The magnetic order is undecided, since the lowest states are too close to rank with confidence.", "A distortion to a lower symmetry strains the crystal by up to 1.4% and shifts atoms by up to 0.07 Å, which is averaged out in the structure that is given."]}, "run_times": {"this_property": ["HSE06 single point with band energies, 2 runs (10 atoms, 48 k-points, bands at 6 k-points, spin-polarised): 1.9 min each on 16 vCPUs (AMD EPYC).", "PBEsol+U single point, 2 runs (10 atoms, 16 k-points, spin-polarised): 5 s each on 4 vCPUs (AMD EPYC).", "PBEsol+U search for the lowest filling of the orbitals (10 atoms, 16 k-points, spin-polarised, light settings): 14 s on 4 vCPUs (AMD EPYC).", "r²SCAN single point with independent-particle optics, 2 runs (10 atoms, 6×6×6 k-mesh, spin-polarised): 58 s (1 k-point for the optics, 28 empty bands) and 3.6 min (48 empty bands, k·p interpolation between the k-points) on 16 vCPUs (Intel Xeon).", "Together these used 2.3 vCPU-hours."]}}